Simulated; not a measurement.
{"material": "PdGa on BP(001)", "family": "metallic compounds on III–V and II–VI semiconductors", "design": {"semiconductor": "BP", "face": "(001)", "contact": "PdGa"}, "name": "PdGa on BP(001)", "semiconductor": "BP", "semiconductor_face": "(001)", "contact": "PdGa", "contact_structure": "relaxed from COD 8103055", "contact_space_group": "P2_13", "spin": "none, so any magnetic order is left out", "terminating_element": null, "segregated_element": null, "method": "Periodic cells of alternating semiconductor and contact, each with two interfaces and its own orientation of the contact, which takes the strain. The learned potential PET-MAD chose each cell's endings and arrangement. Our DFT code then relaxed all but the semiconductor's middle in r²SCAN (PAW, 480 eV). A barrier joins r²SCAN's Fermi level to the bulk's HSE06 band edges through the electrostatic potential in that middle, with spin–orbit coupling in the valence edge. It and the interface energy are means of the cell's two interfaces. The interface energy is against the bulk semiconductor and the strained contact, whose strain energy is the learned potential's, at the chemical potentials given, which are in the middle of any range that is left free, and against the pure element for any added atoms. That with no reservoir has each cell at the potentials that favour it least, of those that the two crystals allow. A relaxation has settled once its forces are under 0.12 eV/Å and the next step promises under 0.03 eV, or once they are under 0.35 eV/Å and two steps have gained under 0.03 eV.", "check_against_measurements": {"summary": "This method failed its comparison with measurements on such contacts. Against 47 published barriers of cleanly laid contacts on III–V crystals, nearly all pure metals and two on an antimony-covered face, it was 0.30 eV off (root mean square), and 0.19 eV too low on average. The difference between two contacts on one crystal was 0.22 eV off, which is worse than the 0.17 eV of predicting none, though the difference between two semiconductors under one metal did beat that. These compounds, the ordered alloys and interface energies are unchecked. So these values are this method's, and aren't known to be a real contact's.", "properties": {}}, "notes": ["every interface is clean and at 0 K; the search lets the outer 3 to 4 Å of each crystal mix, which for a reactive metal can take up most or all of the contact, as that may be only 11 Å thick", "the search is short and can miss the lowest arrangement, and the barriers have no image lowering or band bending", "the k-mesh is shifted to leave out the zone's centre, so states at a band's very edge aren't sampled; a negative barrier means that the Fermi level lies in the band, and its size is rough", "VASP supplied the band edges' small steps from the k-mesh to the true extrema, and the spin–orbit shift"], "caution": "Some of these results are doubtful; see the notes after them.", "electron_barrier_eV": 1.25, "hole_barrier_eV": 0.69, "hse06_band_gap_eV": 1.95, "interface_energy_J_per_m2": 1.44, "interface_energy_with_no_reservoir_J_per_m2": 1.92, "values_are": "means over the cells", "cells_without_a_result": 0, "barrier_standard_error_eV": 0.1, "barrier_standard_error_is": "from the 0.14 eV by which such a contact's cells usually scatter", "chemical_potentials_against_the_elements_eV": {"B": -0.48, "P": -0.48, "Pd": -0.66, "Ga": -0.66}, "cells": [{"contact_face": "(100)", "contact_strains_percent": [3.3, 3.3], "area_angstrom2": 51.3, "formula": "B45Ga21P50Pd23", "electron_barrier_eV": 1.33, "hole_barrier_eV": 0.62, "interface_energy_J_per_m2": 1.38, "k_mesh": [4, 4, 1], "largest_force_eV_per_angstrom": 0.109, "relaxation_settled": true, "thickest_mixed_layer_angstrom": 0.0, "contact_atoms": 44, "contact_atoms_over_3.6_angstrom_from_the_semiconductors": 30, "structure_from_the_learned_potential": {"lattice_angstrom": [[3.205, 6.409, 0.0], [-6.409, 3.205, 0.0], [-0.806, -2.1, 35.675]], "species": ["Ga", "Pd", "Pd", "Ga", "Ga", "Pd", "Ga", "Pd", "Pd", "Pd", "Ga", "Pd", "Ga", "P", "P", "P", "P", "P", "B", "B", "B", "B", "B", "P", "P", "P", "P", "P", "B", "B", "B", "B", "B", "P", "P", "P", "P", "P", "B", "B", "B", "B", "B", "P", "P", "P", "P", "P", "B", "B", "B", "B", "B", "P", "P", "P", "P", "P", "B", "B", "B", "B", "B", "P", "P", "P", "P", "P", "B", "B", "B", "B", "B", "P", "P", "P", "P", "P", "B", "B", "B", "B", "B", "P", "P", "P", "P", "P", "B", "B", "B", "B", "B", "P", "P", "P", "P", "P", "B", "B", "B", "B", "B", "P", "P", "P", "P", "P", "Pd", "Pd", "Ga", "Ga", "Pd", "Ga", "Pd", "Pd", "Pd", "Ga", "Ga", "Ga", "Ga", "Pd", "Pd", "Pd", "Pd", "Ga", "Ga", "Ga", "Ga", "Pd", "Pd", "Pd", "Pd", "Ga", "Ga", "Ga", "Ga", "Pd", "Pd"], "cartesian_positions_angstrom": [[1.525, 3.822, -14.598], [-2.813, 8.715, -14.498], [-1.161, 3.818, -14.407], [-3.332, 2.09, -14.293], [-0.013, 1.416, -13.64], [0.537, 6.044, -13.629], [-2.104, 6.384, -13.586], [-3.86, 4.432, -13.414], [0.817, 3.401, -12.272], [-1.908, 1.902, -12.139], [2.366, 5.322, -12.02], [-1.597, 8.304, -11.924], [-1.404, 4.569, -11.859], [-1.6, 6.473, -10.365], [1.619, 6.833, -10.211], [-4.821, 5.886, -10.206], [-4.781, 3.55, -10.183], [-1.615, 2.901, -10.055], [-3.189, 6.351, -9.171], [-0.022, 6.456, -9.158], [0.02, 0.112, -9.064], [0.041, 3.097, -9.03], [-3.233, 3.221, -9.01], [-3.23, 8.016, -8.048], [0.03, 4.806, -8.026], [-0.056, 8.006, -7.921], [-3.153, 4.822, -7.914], [0.007, 1.595, -7.822], [1.608, 4.811, -6.853], [-1.648, 8.003, -6.822], [-1.558, 4.813, -6.816], [-1.633, 1.599, -6.773], [-4.773, 4.811, -6.766], [-4.806, 3.195, -5.667], [1.613, 3.22, -5.672], [1.594, 6.396, -5.673], [-1.6, 3.212, -5.666], [-1.603, 6.409, -5.676], [-0.003, 6.408, -4.535], [-3.204, 3.204, -4.531], [-3.2, 6.412, -4.533], [-0.003, -0.001, -4.536], [0.006, 3.208, -4.535], [-3.205, 1.602, -3.399], [-3.205, 4.807, -3.399], [-3.205, 8.012, -3.399], [0.0, 1.602, -3.399], [0.0, 4.807, -3.399], [1.602, 4.807, -2.266], [-1.602, 1.602, -2.266], [-1.602, 4.807, -2.266], [-1.602, 8.012, -2.266], [-4.807, 4.807, -2.266], [1.602, 6.409, -1.133], [-1.602, 3.205, -1.133], [-1.602, 6.409, -1.133], [-4.807, 3.205, -1.133], [1.602, 3.205, -1.133], [-3.205, 6.409, 0.0], [0.0, 0.0, 0.0], [0.0, 3.205, 0.0], [0.0, 6.409, 0.0], [-3.205, 3.205, 0.0], [-3.205, 8.012, 1.133], [0.0, 1.602, 1.133], [0.0, 4.807, 1.133], [-3.205, 1.602, 1.133], [-3.205, 4.807, 1.133], [-1.602, 4.807, 2.266], [-1.602, 8.012, 2.266], [-4.807, 4.807, 2.266], [1.602, 4.807, 2.266], [-1.602, 1.602, 2.266], [-1.602, 6.409, 3.399], [-4.807, 3.205, 3.399], [1.602, 3.205, 3.399], [1.602, 6.409, 3.399], [-1.602, 3.205, 3.399], [-0.002, 3.197, 4.533], [0.0, 6.401, 4.533], [-3.204, 3.204, 4.532], [-3.206, 6.421, 4.533], [0.001, 0.004, 4.539], [0.009, 4.792, 5.668], [-3.199, 1.595, 5.663], [-3.216, 4.816, 5.657], [-3.212, 8.021, 5.682], [-0.002, 1.603, 5.682], [-1.61, 4.787, 6.764], [-1.591, 8.042, 6.789], [-4.805, 4.855, 6.815], [-1.61, 1.556, 6.816], [1.597, 4.796, 6.842], [-1.581, 6.404, 7.856], [-1.62, 3.167, 7.893], [-4.806, 3.27, 7.921], [1.583, 6.362, 8.018], [1.61, 3.229, 8.031], [-3.214, 3.212, 9.045], [-3.094, 6.434, 9.069], [-0.078, 3.207, 9.084], [-6.377, 3.212, 9.103], [-0.081, 6.376, 9.109], [-2.721, 4.81, 10.143], [-0.332, 8.034, 10.168], [-0.199, 1.601, 10.177], [-2.66, 8.05, 10.196], [-0.445, 4.759, 10.249], [-1.933, 1.671, 11.849], [-3.569, 6.58, 11.863], [-5.342, 4.76, 12.066], [1.971, 5.688, 12.57], [0.016, 4.055, 12.573], [-2.661, 4.047, 12.601], [-1.55, 8.676, 12.591], [-0.257, 1.129, 14.119], [-1.844, 5.962, 14.145], [0.197, 7.612, 14.112], [-4.53, 6.222, 14.192], [-2.584, 8.429, 14.947], [-1.004, 3.619, 14.928], [-3.82, 3.801, 15.035], [1.022, 5.35, 15.09], [-1.996, 1.728, 16.419], [-3.558, 6.538, 16.492], [-0.885, 6.374, 16.522], [0.699, 1.564, 16.5], [-2.79, 4.054, 17.334], [2.012, 5.633, 17.399], [-1.625, 8.731, 17.406], [-0.058, 3.907, 17.415], [-1.838, 5.999, 18.856], [-0.295, 1.167, 18.793], [0.267, 7.716, 18.904], [-4.53, 6.192, 18.851], [-2.54, 8.48, 19.759], [-1.119, 3.639, 19.68], [-3.791, 3.804, 19.754], [1.012, 5.403, 19.83]]}, "structure_relaxed_in_r2scan": {"lattice_angstrom": [[3.205, 6.409, 0.0], [-6.409, 3.205, 0.0], [-0.743, -2.119, 35.657]], "species": ["Ga", "Pd", "Pd", "Ga", "Ga", "Pd", "Ga", "Pd", "Pd", "Pd", "Ga", "Pd", "Ga", "P", "P", "P", "P", "P", "B", "B", "B", "B", "B", "P", "P", "P", "P", "P", "B", "B", "B", "B", "B", "P", "P", "P", "P", "P", "B", "B", "B", "B", "B", "P", "P", "P", "P", "P", "B", "B", "B", "B", "B", "P", "P", "P", "P", "P", "B", "B", "B", "B", "B", "P", "P", "P", "P", "P", "B", "B", "B", "B", "B", "P", "P", "P", "P", "P", "B", "B", "B", "B", "B", "P", "P", "P", "P", "P", "B", "B", "B", "B", "B", "P", "P", "P", "P", "P", "B", "B", "B", "B", "B", "P", "P", "P", "P", "P", "Pd", "Pd", "Ga", "Ga", "Pd", "Ga", "Pd", "Pd", "Pd", "Ga", "Ga", "Ga", "Ga", "Pd", "Pd", "Pd", "Pd", "Ga", "Ga", "Ga", "Ga", "Pd", "Pd", "Pd", "Pd", "Ga", "Ga", "Ga", "Ga", "Pd", "Pd"], "cartesian_positions_angstrom": [[1.468, 3.879, -14.608], [-2.842, 8.752, -14.504], [-1.175, 3.87, -14.373], [-3.399, 2.108, -14.3], [-0.024, 1.47, -13.689], [0.507, 6.072, -13.563], [-2.18, 6.409, -13.562], [-3.86, 4.378, -13.292], [0.851, 3.398, -12.271], [-1.934, 1.967, -12.159], [2.377, 5.343, -12.048], [-1.6, 8.272, -11.92], [-1.38, 4.56, -11.844], [-1.617, 6.442, -10.344], [1.623, 6.859, -10.193], [-4.819, 5.906, -10.179], [-4.765, 3.56, -10.189], [-1.6, 2.872, -10.03], [-3.188, 6.342, -9.152], [-0.024, 6.446, -9.166], [0.033, 0.106, -9.07], [0.043, 3.096, -9.017], [-3.225, 3.213, -9.018], [-3.218, 8.011, -8.035], [0.03, 4.804, -8.02], [-0.056, 8.0, -7.928], [-3.148, 4.811, -7.911], [0.018, 1.588, -7.816], [1.611, 4.808, -6.857], [-1.639, 8.002, -6.82], [-1.556, 4.812, -6.816], [-1.629, 1.595, -6.782], [-4.766, 4.801, -6.764], [-4.804, 3.192, -5.662], [1.617, 3.215, -5.675], [1.593, 6.396, -5.677], [-1.597, 3.208, -5.668], [-1.598, 6.408, -5.675], [0.0, 6.406, -4.534], [-3.201, 3.203, -4.531], [-3.199, 6.412, -4.536], [-0.003, -0.002, -4.538], [0.008, 3.205, -4.538], [-3.205, 1.602, -3.399], [-3.205, 4.807, -3.399], [-3.205, 8.012, -3.399], [0.0, 1.602, -3.399], [0.0, 4.807, -3.399], [1.602, 4.807, -2.266], [-1.602, 1.602, -2.266], [-1.602, 4.807, -2.266], [-1.602, 8.012, -2.266], [-4.807, 4.807, -2.266], [1.602, 6.409, -1.133], [-1.602, 3.205, -1.133], [-1.602, 6.409, -1.133], [-4.807, 3.205, -1.133], [1.602, 3.205, -1.133], [-3.205, 6.409, 0.0], [0.0, 0.0, 0.0], [0.0, 3.205, 0.0], [0.0, 6.409, 0.0], [-3.205, 3.205, 0.0], [-3.205, 8.012, 1.133], [0.0, 1.602, 1.133], [0.0, 4.807, 1.133], [-3.205, 1.602, 1.133], [-3.205, 4.807, 1.133], [-1.602, 4.807, 2.266], [-1.602, 8.012, 2.266], [-4.807, 4.807, 2.266], [1.602, 4.807, 2.266], [-1.602, 1.602, 2.266], [-1.602, 6.409, 3.399], [-4.807, 3.205, 3.399], [1.602, 3.205, 3.399], [1.602, 6.409, 3.399], [-1.602, 3.205, 3.399], [-0.0, 3.198, 4.532], [0.002, 6.397, 4.534], [-3.204, 3.203, 4.532], [-3.204, 6.418, 4.533], [0.002, 0.0, 4.539], [0.012, 4.789, 5.67], [-3.197, 1.592, 5.661], [-3.208, 4.816, 5.656], [-3.206, 8.02, 5.682], [-0.001, 1.603, 5.678], [-1.602, 4.784, 6.769], [-1.587, 8.032, 6.79], [-4.8, 4.848, 6.808], [-1.607, 1.555, 6.815], [1.603, 4.794, 6.838], [-1.571, 6.399, 7.864], [-1.613, 3.162, 7.897], [-4.791, 3.265, 7.911], [1.596, 6.362, 8.012], [1.625, 3.222, 8.015], [-3.202, 3.221, 9.05], [-3.089, 6.428, 9.08], [-0.054, 3.197, 9.071], [-6.356, 3.202, 9.094], [-0.067, 6.374, 9.114], [-2.721, 4.802, 10.153], [-0.328, 8.044, 10.157], [-0.144, 1.594, 10.151], [-2.667, 8.046, 10.196], [-0.422, 4.743, 10.239], [-1.899, 1.685, 11.828], [-3.604, 6.652, 11.867], [-5.385, 4.82, 12.124], [1.924, 5.689, 12.591], [-0.028, 4.074, 12.589], [-2.662, 4.063, 12.609], [-1.532, 8.726, 12.557], [-0.304, 1.077, 14.12], [-1.851, 5.977, 14.148], [0.183, 7.637, 14.098], [-4.537, 6.259, 14.217], [-2.566, 8.414, 14.939], [-1.039, 3.648, 14.929], [-3.884, 3.843, 15.011], [0.96, 5.373, 15.093], [-2.003, 1.776, 16.386], [-3.558, 6.598, 16.499], [-0.899, 6.359, 16.552], [0.658, 1.555, 16.507], [-2.813, 4.056, 17.312], [1.983, 5.673, 17.37], [-1.56, 8.726, 17.406], [-0.03, 3.891, 17.45], [-1.877, 5.927, 18.836], [-0.321, 1.142, 18.799], [0.273, 7.731, 18.924], [-4.52, 6.187, 18.844], [-2.559, 8.446, 19.681], [-1.115, 3.641, 19.7], [-3.827, 3.791, 19.792], [0.968, 5.425, 19.861]]}}, {"contact_face": "(100)", "contact_strains_percent": [3.3, 3.3], "area_angstrom2": 51.3, "formula": "B45Ga24P50Pd24", "electron_barrier_eV": 1.18, "hole_barrier_eV": 0.76, "interface_energy_J_per_m2": 1.5, "k_mesh": [4, 4, 1], "largest_force_eV_per_angstrom": 0.082, "relaxation_settled": true, "thickest_mixed_layer_angstrom": 0.0, "contact_atoms": 48, "contact_atoms_over_3.6_angstrom_from_the_semiconductors": 32, "structure_from_the_learned_potential": {"lattice_angstrom": [[3.205, 6.409, 0.0], [-6.409, 3.205, 0.0], [-3.545, -0.837, 36.924]], "species": ["Ga", "Pd", "Ga", "Pd", "Pd", "Ga", "Ga", "Pd", "Ga", "Pd", "Pd", "Ga", "P", "P", "P", "P", "P", "B", "B", "B", "B", "B", "P", "P", "P", "P", "P", "B", "B", "B", "B", "B", "P", "P", "P", "P", "P", "B", "B", "B", "B", "B", "P", "P", "P", "P", "P", "B", "B", "B", "B", "B", "P", "P", "P", "P", "P", "B", "B", "B", "B", "B", "P", "P", "P", "P", "P", "B", "B", "B", "B", "B", "P", "P", "P", "P", "P", "B", "B", "B", "B", "B", "P", "P", "P", "P", "P", "B", "B", "B", "B", "B", "P", "P", "P", "P", "P", "B", "B", "B", "B", "B", "P", "P", "P", "P", "P", "Pd", "Ga", "Pd", "Ga", "Pd", "Ga", "Ga", "Pd", "Ga", "Pd", "Pd", "Ga", "Ga", "Ga", "Pd", "Pd", "Pd", "Pd", "Ga", "Ga", "Ga", "Ga", "Pd", "Pd", "Pd", "Pd", "Ga", "Ga", "Ga", "Ga", "Pd", "Pd", "Pd", "Pd", "Ga", "Ga"], "cartesian_positions_angstrom": [[-4.123, 4.09, -14.617], [-3.946, 6.915, -14.511], [0.757, 5.788, -14.272], [-2.397, 2.037, -14.306], [0.399, 1.884, -13.151], [-1.026, 4.02, -13.019], [-3.098, 8.832, -12.922], [-1.28, 6.552, -12.646], [-3.573, 5.586, -12.421], [-4.038, 3.065, -12.257], [1.345, 4.432, -11.923], [-1.879, 1.728, -11.808], [1.578, 6.298, -10.35], [-1.587, 5.924, -10.26], [-4.79, 3.71, -10.161], [-1.601, 3.592, -10.108], [-4.821, 6.042, -10.106], [-0.03, 0.043, -9.163], [0.015, 6.336, -9.143], [-3.174, 6.318, -9.077], [-3.217, 3.317, -9.024], [-0.014, 3.206, -9.009], [-3.17, 8.007, -8.04], [-0.024, 8.007, -8.034], [-0.068, 1.591, -7.925], [0.051, 4.81, -7.906], [-3.191, 4.824, -7.826], [-1.598, 8.014, -6.854], [1.651, 4.809, -6.818], [-1.649, 1.593, -6.812], [-4.839, 4.813, -6.781], [-1.568, 4.81, -6.761], [-4.814, 3.196, -5.68], [1.602, 3.213, -5.665], [1.606, 6.406, -5.676], [-1.607, 3.195, -5.662], [-1.59, 6.426, -5.671], [0.006, 6.411, -4.534], [-3.211, 3.204, -4.535], [-3.2, 6.41, -4.535], [0.0, -0.0, -4.536], [-0.001, 3.205, -4.53], [-3.205, 1.602, -3.399], [-3.205, 4.807, -3.399], [-3.205, 8.012, -3.399], [0.0, 1.602, -3.399], [0.0, 4.807, -3.399], [1.602, 4.807, -2.266], [-1.602, 1.602, -2.266], [-1.602, 4.807, -2.266], [-1.602, 8.012, -2.266], [-4.807, 4.807, -2.266], [1.602, 6.409, -1.133], [-1.602, 3.205, -1.133], [-1.602, 6.409, -1.133], [-4.807, 3.205, -1.133], [1.602, 3.205, -1.133], [-3.205, 6.409, 0.0], [0.0, 0.0, 0.0], [0.0, 3.205, 0.0], [0.0, 6.409, 0.0], [-3.205, 3.205, 0.0], [-3.205, 8.012, 1.133], [0.0, 1.602, 1.133], [0.0, 4.807, 1.133], [-3.205, 1.602, 1.133], [-3.205, 4.807, 1.133], [-1.602, 4.807, 2.266], [-1.602, 8.012, 2.266], [-4.807, 4.807, 2.266], [1.602, 4.807, 2.266], [-1.602, 1.602, 2.266], [-1.602, 6.409, 3.399], [-4.807, 3.205, 3.399], [1.602, 3.205, 3.399], [1.602, 6.409, 3.399], [-1.602, 3.205, 3.399], [-0.001, 3.206, 4.529], [0.002, 6.419, 4.534], [-3.206, 3.206, 4.54], [-3.204, 6.403, 4.533], [0.001, -0.008, 4.536], [-0.008, 4.814, 5.655], [-3.217, 1.61, 5.686], [-3.208, 4.808, 5.678], [-3.194, 7.993, 5.674], [0.005, 1.601, 5.66], [1.597, 4.773, 6.767], [-1.594, 1.638, 6.784], [-1.6, 4.858, 6.804], [-4.812, 4.765, 6.814], [-1.61, 7.997, 6.858], [1.613, 6.398, 7.833], [-1.592, 3.286, 7.914], [-4.817, 6.359, 7.921], [-4.818, 3.174, 8.013], [-1.612, 6.413, 8.046], [0.099, 6.428, 9.048], [-0.005, 3.223, 9.06], [3.115, 6.386, 9.065], [-3.151, 3.238, 9.093], [-3.287, 6.374, 9.156], [-2.687, 1.634, 10.095], [-0.379, 1.604, 10.128], [0.453, 4.829, 10.157], [-3.625, 7.983, 10.236], [-3.394, 4.764, 10.308], [-5.35, 4.376, 11.915], [-3.592, 1.998, 12.225], [-0.398, 5.642, 12.264], [1.151, 3.662, 12.376], [-2.868, 7.79, 12.62], [-2.78, 4.867, 12.679], [2.018, 6.61, 12.988], [-1.148, 2.823, 13.152], [-4.97, 3.161, 14.366], [-4.606, 5.743, 14.437], [-0.008, 7.396, 14.461], [-0.174, 4.685, 14.626], [-0.894, 1.784, 15.437], [-2.402, 6.69, 15.229], [-2.616, 3.84, 15.419], [2.268, 5.426, 15.359], [-0.542, 5.726, 16.833], [-5.32, 4.062, 16.776], [1.279, 3.523, 16.836], [-3.582, 1.974, 16.86], [-2.84, 4.884, 17.717], [1.981, 6.42, 17.708], [-1.103, 2.859, 17.79], [-2.697, 7.619, 17.778], [-4.781, 5.801, 19.174], [0.082, 7.4, 19.144], [-0.112, 4.725, 19.239], [-4.926, 3.148, 19.218], [-0.834, 1.836, 20.076], [-2.463, 6.611, 20.116], [-2.602, 3.937, 20.179], [2.243, 5.386, 20.119], [-0.532, 5.713, 21.526], [-5.3, 4.124, 21.569], [1.326, 3.519, 21.742], [-3.629, 1.967, 21.486]]}, "structure_relaxed_in_r2scan": {"lattice_angstrom": [[3.205, 6.409, 0.0], [-6.409, 3.205, 0.0], [-3.546, -0.839, 36.932]], "species": ["Ga", "Pd", "Ga", "Pd", "Pd", "Ga", "Ga", "Pd", "Ga", "Pd", "Pd", "Ga", "P", "P", "P", "P", "P", "B", "B", "B", "B", "B", "P", "P", "P", "P", "P", "B", "B", "B", "B", "B", "P", "P", "P", "P", "P", "B", "B", "B", "B", "B", "P", "P", "P", "P", "P", "B", "B", "B", "B", "B", "P", "P", "P", "P", "P", "B", "B", "B", "B", "B", "P", "P", "P", "P", "P", "B", "B", "B", "B", "B", "P", "P", "P", "P", "P", "B", "B", "B", "B", "B", "P", "P", "P", "P", "P", "B", "B", "B", "B", "B", "P", "P", "P", "P", "P", "B", "B", "B", "B", "B", "P", "P", "P", "P", "P", "Pd", "Ga", "Pd", "Ga", "Pd", "Ga", "Ga", "Pd", "Ga", "Pd", "Pd", "Ga", "Ga", "Ga", "Pd", "Pd", "Pd", "Pd", "Ga", "Ga", "Ga", "Ga", "Pd", "Pd", "Pd", "Pd", "Ga", "Ga", "Ga", "Ga", "Pd", "Pd", "Pd", "Pd", "Ga", "Ga"], "cartesian_positions_angstrom": [[-4.127, 4.102, -14.624], [-3.977, 6.915, -14.511], [0.731, 5.778, -14.31], [-2.387, 2.058, -14.288], [0.372, 1.869, -13.144], [-1.017, 4.017, -13.045], [-3.114, 8.783, -12.979], [-1.3, 6.519, -12.658], [-3.61, 5.59, -12.441], [-4.106, 3.054, -12.261], [1.351, 4.461, -11.88], [-1.971, 1.712, -11.827], [1.595, 6.319, -10.321], [-1.579, 5.944, -10.249], [-4.782, 3.684, -10.138], [-1.606, 3.596, -10.095], [-4.814, 6.035, -10.09], [-0.02, 0.045, -9.145], [0.021, 6.35, -9.134], [-3.17, 6.32, -9.07], [-3.209, 3.308, -9.005], [-0.013, 3.204, -9.013], [-3.172, 8.006, -8.023], [-0.018, 8.013, -8.009], [-0.061, 1.595, -7.917], [0.051, 4.808, -7.908], [-3.19, 4.825, -7.82], [-1.6, 8.012, -6.844], [1.648, 4.807, -6.814], [-1.643, 1.595, -6.804], [-4.835, 4.815, -6.775], [-1.567, 4.81, -6.758], [-4.815, 3.197, -5.677], [1.603, 3.213, -5.66], [1.606, 6.405, -5.671], [-1.606, 3.197, -5.656], [-1.589, 6.424, -5.667], [0.006, 6.411, -4.531], [-3.212, 3.204, -4.534], [-3.199, 6.41, -4.534], [0.0, -0.001, -4.534], [-0.0, 3.205, -4.528], [-3.205, 1.602, -3.399], [-3.205, 4.807, -3.399], [-3.205, 8.012, -3.399], [0.0, 1.602, -3.399], [0.0, 4.807, -3.399], [1.602, 4.807, -2.266], [-1.602, 1.602, -2.266], [-1.602, 4.807, -2.266], [-1.602, 8.012, -2.266], [-4.807, 4.807, -2.266], [1.602, 6.409, -1.133], [-1.602, 3.205, -1.133], [-1.602, 6.409, -1.133], [-4.807, 3.205, -1.133], [1.602, 3.205, -1.133], [-3.205, 6.409, 0.0], [0.0, 0.0, 0.0], [0.0, 3.205, 0.0], [0.0, 6.409, 0.0], [-3.205, 3.205, 0.0], [-3.205, 8.012, 1.133], [0.0, 1.602, 1.133], [0.0, 4.807, 1.133], [-3.205, 1.602, 1.133], [-3.205, 4.807, 1.133], [-1.602, 4.807, 2.266], [-1.602, 8.012, 2.266], [-4.807, 4.807, 2.266], [1.602, 4.807, 2.266], [-1.602, 1.602, 2.266], [-1.602, 6.409, 3.399], [-4.807, 3.205, 3.399], [1.602, 3.205, 3.399], [1.602, 6.409, 3.399], [-1.602, 3.205, 3.399], [-0.001, 3.206, 4.527], [0.001, 6.418, 4.533], [-3.207, 3.207, 4.539], [-3.204, 6.405, 4.532], [0.002, -0.006, 4.536], [-0.004, 4.814, 5.653], [-3.214, 1.61, 5.682], [-3.206, 4.812, 5.674], [-3.196, 7.998, 5.673], [0.007, 1.602, 5.661], [1.597, 4.773, 6.772], [-1.594, 1.638, 6.781], [-1.596, 4.856, 6.796], [-4.81, 4.772, 6.812], [-1.607, 8.004, 6.854], [1.614, 6.399, 7.839], [-1.585, 3.286, 7.903], [-4.815, 6.362, 7.928], [-4.814, 3.187, 8.005], [-1.607, 6.413, 8.027], [0.091, 6.423, 9.052], [-0.008, 3.22, 9.055], [3.124, 6.391, 9.067], [-3.148, 3.255, 9.085], [-3.264, 6.374, 9.149], [-2.726, 1.643, 10.076], [-0.38, 1.612, 10.126], [0.442, 4.813, 10.153], [-3.592, 7.982, 10.229], [-3.346, 4.787, 10.309], [-5.33, 4.453, 11.904], [-3.578, 1.941, 12.231], [-0.462, 5.578, 12.227], [1.194, 3.714, 12.408], [-2.835, 7.857, 12.627], [-2.83, 4.808, 12.743], [2.069, 6.636, 13.032], [-1.155, 2.806, 13.14], [-4.965, 3.157, 14.357], [-4.625, 5.743, 14.451], [0.051, 7.351, 14.437], [-0.17, 4.681, 14.61], [-0.881, 1.796, 15.442], [-2.399, 6.685, 15.216], [-2.628, 3.804, 15.411], [2.254, 5.37, 15.36], [-0.596, 5.722, 16.784], [-5.346, 4.039, 16.744], [1.283, 3.516, 16.863], [-3.576, 1.927, 16.845], [-2.838, 4.86, 17.713], [1.973, 6.389, 17.697], [-1.094, 2.884, 17.789], [-2.677, 7.657, 17.813], [-4.73, 5.779, 19.153], [0.112, 7.364, 19.129], [-0.139, 4.74, 19.226], [-4.952, 3.173, 19.218], [-0.83, 1.859, 20.059], [-2.467, 6.626, 20.123], [-2.633, 3.9, 20.19], [2.208, 5.35, 20.162], [-0.557, 5.718, 21.522], [-5.336, 4.144, 21.563], [1.312, 3.512, 21.73], [-3.647, 1.948, 21.476]]}}], "notes_on_the_results": {"notes": ["in cells 1 and 2 the two interfaces together are rich in the semiconductor's anions, as the search could choose among a face's endings and add atoms; a real contact with fewer to draw on could have another barrier", "the search could add or remove atoms at the chemical potentials given, as if from a reservoir, and the interface energy includes what that gained; had the two crystals been their only source, with pure elements left over, the same cells would give 1.92 J/m², or less if those elements reacted in turn"]}, "run_times": ["structure search with the learned potential PET-MAD, 2 runs (139 to 143 atoms): 733 to 734 s each on 16 vCPUs (AMD EPYC).", "r²SCAN relaxation in our DFT code, 2 runs (139 to 143 atoms): 89 to 93 s each on 16 vCPUs (AMD EPYC).", "r²SCAN single point in our DFT code (139 atoms): 260 s on 16 vCPUs (AMD EPYC).", "r²SCAN single point in our DFT code (143 atoms): 288 s on 16 vCPUs (Intel Xeon)."]}